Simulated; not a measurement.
{"formula": "Rb2SrV4O12", "space_group": "P4/nbm", "property": "effective masses", "method": {"name": "r²SCAN without spin–orbit coupling or phonons, as the bare bands' conductivity masses, averaged over each edge's carriers at 300 K", "program": "The DFT code and BoltzTraP2 26.3.1"}, "notes": ["A carrier's mass is the harmonic mean over directions.", "The distance to the next band is the least at one k-point, among the states within 0.1 eV of the edge.", "A density-of-states mass gives the effective density of states at 300 K, and can lie under the conductivity mass where a band isn't parabolic.", "The remaining notes are on the crystal's structure and ground state.", "In a chromate or an alkali metal's vanadate, the gap in r²SCAN can be too wide, as four were by 15 to 23% in our tests."], "caution": "Some of these results are doubtful; see the notes after them.", "structure": {"origin_choice": 2, "cell": {"a": 11.063, "c": 5.488}, "sites": [["Rb", "4e", 0, 0, 0], ["Sr", "2a", 0.25, 0.25, 0], ["V", "8l", 0.5284, 0.25, 0.5], ["O", "8m", 0.1217, 0.8783, 0.4322], ["O", "16n", 0.0559, 0.2208, 0.261]], "relaxed_in": "r²SCAN", "starting_structure": "a calculated one from the Materials Project"}, "values": {"electron_mass_mₑ": 4.8, "electron_masses_by_direction_mₑ": {"in the ab plane": 4.1, "along c": 7.0}, "electron_density_of_states_mass_mₑ": 3.9, "effective_density_of_conduction_states_at_300_K_per_cm3": 1.9e+20, "conduction_bottom_at": "Γ", "distance_to_the_next_conduction_band_eV": 0.0, "hole_mass_mₑ": 5.5, "hole_masses_by_direction_mₑ": {"in the ab plane": 8.0, "along c": 3.4}, "hole_density_of_states_mass_mₑ": 5.4, "effective_density_of_valence_states_at_300_K_per_cm3": 3.2e+20, "valence_top_at": "Γ", "distance_to_the_next_valence_band_eV": 0.0}, "ground_state": {"method": "r²SCAN", "program": "dft", "energy_above_hull_meV_per_atom": 2, "magnetic_order": "none"}, "notes_on_the_results": {"on_the_method": {"known_error": "We have no test on bands as narrow as its electrons' and holes', whose masses depend strongly on the functional, and whose real carriers often hop as small polarons."}}, "run_times": {"this_property": ["r²SCAN single point with band energies, 5 runs (38 atoms, 12 k-points): from 14 s (bands at 18 k-points) to 2.6 min (bands at 320 k-points) on 16 vCPUs (AMD EPYC), summing to 5.8 min.", "BoltzTraP2, band interpolation and Boltzmann transport (38 atoms, 16 bands, 126 irreducible k-points): 5 s on 4 vCPUs (Intel Xeon).", "Together these used 93 vCPU-minutes."]}}